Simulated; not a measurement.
{"formula": "SrCaLaBiO6", "space_group": "Pc", "property": "surface energy and band edges", "of": {"face": "(0 1 0)", "termination": "O, with O at 0.18 Å and LaO at 1.03 Å beneath it as cut"}, "method": {"name": "r²SCAN on a slab, with HSE06 for the band edges that are marked so", "program": "dft", "known_error": "In our tests on ten faces, ionisation energies were on average 0.4 eV off in HSE06 and 0.8 in r²SCAN, and up to 1.1 and 1.7 too low (MgO), and seven faces' affinities 0.3 and 0.4 eV off on average, and up to 0.9 and 1.2; the surface energy is untested."}, "notes": ["The band edges are the crystal's own, and leave out the face's states in the gap.", "The cut breaks 12.2 La–O (2.48 to 2.77 Å), 4.1 Bi–O (2.11 Å) and 4.1 Ca–O (2.30 Å) bonds per nm², for the two new faces together.", "The slab is bare and stoichiometric. A learned potential (PET-OMat) chose its cut and starting positions, from which r²SCAN relaxed it, with its middle held. A reconstruction may have been missed.", "The remaining notes are on the crystal's structure and ground state.", "The gap in r²SCAN is typically 20 to 30% too narrow, by our tests."], "structure": {"cell": {"a": 5.848, "b": 6.068, "c": 10.244, "beta": 124.91}, "sites": [["Sr", "2a", 0, 0.2026, 0], ["Ca", "2a", 0.2636, 0.2455, 0.7499], ["La", "2a", 0.5267, 0.3075, 0.497], ["Bi", "2a", 0.7635, 0.2472, 0.2504], ["O", "2a", 0.1213, 0.2057, 0.4868], ["O", "2a", 0.4259, 0.301, 0.013], ["O", "2a", 0.5271, 0.0657, 0.3085], ["O", "2a", 0.632, 0.474, 0.8147], ["O", "2a", 0.8737, 0.0463, 0.6877], ["O", "2a", 0.9993, 0.4439, 0.201]], "relaxed_in": "r²SCAN", "starting_structure": "a calculated one from the Materials Project", "slab": {"atoms": 60, "thickness_A": 18.2, "surface_cell": {"a": 5.85, "b": 8.4, "gamma": 89.9}}}, "values": {"surface_energy_J_per_m2": 1.15, "ionisation_energy_eV": 6.34, "electron_affinity_eV": 3.42, "ionisation_energy_hse06_eV": 7.06, "electron_affinity_hse06_eV": 3.13, "gap_at_face_eV": 1.77, "filled_surface_states_above_valence_top_eV": 0.66, "empty_surface_states_below_conduction_bottom_eV": 0.49, "tensile_surface_stress_averaged_over_directions_N_per_m": 0.2, "outer_atoms_move_out_from_slab_middle_A": {"O": -0.43}}, "ground_state": {"method": "r²SCAN", "program": "dft", "energy_above_hull_meV_per_atom": 0, "magnetic_order": "none"}, "notes_on_the_results": {"notes": ["Relaxing forms new La–O bonds of 2.14 Å in place of severed ones.", "The values leave out spin–orbit coupling, which takes the crystal's gap from 2.92 to 2.95 eV, and can move both band edges.", "Another cut of this face gives 1.07 J/m²."]}, "run_times": {"this_property": ["The learned potential PET-OMat, first guess at the structure, which DFT may not use (20 atoms): 9 s on 4 vCPUs (Intel Xeon).", "The learned potential PET-OMat, screening and relaxations of candidate slabs, 4 runs (at most 128 atoms): from 1.9 min (1 face) to 13 min (14 faces) on 16 vCPUs (AMD EPYC), summing to 21 min.", "r²SCAN relaxation in a fixed cell, 9 runs (cell with vacuum): from 18 s (40 atoms, 6 k-points, 6 steps) to 9.5 min (120 atoms, 24 k-points, 9 steps) on 16 vCPUs, summing to 22 min.", "r²SCAN single point, 19 runs: from 13 s (40 atoms, 24 k-points) to 35 min (120 atoms, 45 k-points, cell with vacuum) on 16 vCPUs, summing to 70 min.", "r²SCAN single point, 6 runs: from 22 s (20 atoms, 48 k-points) to 61 s (40 atoms, 6 k-points, cell with vacuum) on 4 vCPUs (AMD EPYC), summing to 3.4 min.", "r²SCAN single point with band energies, 4 runs (cell with vacuum): from 59 s (60 atoms, 12 k-points, bands at 29 k-points) to 9.3 min (120 atoms, 45 k-points, bands at 17 k-points) on 16 vCPUs, summing to 13 min.", "r²SCAN single point with band energies, 2 runs (20 atoms, bands at 1 k-point): 17 s (24 k-points) and 20 s (36 k-points) on 4 vCPUs (AMD EPYC).", "HSE06 single point with band energies (20 atoms, 36 k-points, bands at 6 k-points): 40 s on 16 vCPUs (AMD EPYC 9R45).", "HSE06 single point, 4 runs (cell with vacuum): from 39 s (40 atoms, 4 k-points) to 8.3 min (80 atoms, 8 k-points) on 16 vCPUs (AMD EPYC), summing to 11 min.", "Together these used 37 vCPU-hours.", "These runs were for 5 cuts of its faces together."]}}